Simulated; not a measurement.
{"formula": "CaRu2", "space_group": "Cmcm", "property": "Mössbauer parameters", "of": {"nucleus": "99Ru"}, "method": {"name": "r²SCAN", "program": "dft", "known_error": "In our tests its isomer shifts missed 11 measured ones by 0.06 mm/s on average, of a range of 1.9."}, "notes": ["The parameters are for atoms at rest. Velocities are for the γ ray of 89.4 keV. The coupling is eQVzz, for the excited level's tabulated quadrupole moment Q of +231 mb (Stone, IAEA, INDC(NDS)-0833, 2021). A site's number counts its element's sites in the structure's order.", "The isomer shift is against Ru metal, from the density at the nucleus by a straight line that is fitted to the measured shifts of 11 sites. Four of those are complex ions, which we calculated in salts of our own choice. We haven't compared this nucleus's calculated couplings with measured ones."], "caution": "The crystal's structure or ground state is in some doubt; see the notes after the results.", "values": {"sites": {"Ru1": {"isomer_shift_mm_per_s": 0.01, "quadrupole_coupling_mm_per_s": 0.42, "Vzz_1e21_V_per_m2": 5.46, "asymmetry": 0.64, "Vzz_axis": "at 63° to its shortest bond (to Ru)"}, "Ru2": {"isomer_shift_mm_per_s": 0.21, "quadrupole_coupling_mm_per_s": -0.19, "Vzz_1e21_V_per_m2": -2.46, "asymmetry": 0.27, "Vzz_axis": "along c"}, "Ru3": {"isomer_shift_mm_per_s": 0.21, "quadrupole_coupling_mm_per_s": -0.34, "Vzz_1e21_V_per_m2": -4.33, "asymmetry": 0.01, "Vzz_axis": "at 89° to its shortest bond (to Ru)"}}, "mean_isomer_shift_mm_per_s": 0.16}, "structure": {"cell": {"a": 5.334, "b": 9.04, "c": 8.765}, "sites": [["Ca", "8f", 0, 0.3375, 0.066], ["Ru", "4a", 0, 0, 0], ["Ru", "4c", 0, 0.8111, 0.25], ["Ru", "8g", 0.2388, 0.0871, 0.25]], "relaxed_in": "r²SCAN", "starting_structure": "a calculated one from the Alexandria database"}, "ground_state": {"method": "r²SCAN", "program": "dft", "energy_above_hull_meV_per_atom": 68, "magnetic_order": "none", "kind_of_order_is_decided_in_this_method": false}, "notes_on_the_results": {"notes": ["By Löwdin's projections, Ru1's d orbitals hold 7.33 electrons, and dxy + dx²−y² − (dxz + dyz)/2 − dz² is −0.01, with z along the axis of Vzz; Ru2's d orbitals hold 7.29 electrons, and dxy + dx²−y² − (dxz + dyz)/2 − dz² is −0.14, with z along the axis of Vzz; Ru3's d orbitals hold 7.30 electrons, and dxy + dx²−y² − (dxz + dyz)/2 − dz² is −0.20, with z along the axis of Vzz. These counts move charge from anions to cations, so they compare only between sites with like neighbours, and to about 0.03 electron. A positive imbalance makes Vzz more positive, but uneven p orbitals, which aren't counted, often outweigh it.", "The remaining notes are on the crystal's structure and ground state.", "The crystal's relaxation began in space group P6_3/mmc with 12 atoms in the primitive cell, and didn't keep that symmetry.", "The magnetic order is undecided, since the lowest states are too close to rank with confidence."]}, "run_times": {"this_property": ["r²SCAN single point with electric field gradients, 2 runs (24 atoms): 18 s (224 k-points) and 71 s (450 k-points) on 16 vCPUs.", "r²SCAN single point (24 atoms, 300 k-points, spin-polarised): 7.7 min on 16 vCPUs (Intel Xeon).", "Together these used 2.4 vCPU-hours."]}}